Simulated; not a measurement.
{"formula": "Pd3Ag", "space_group": "I4/mmm", "property": "Bader charges", "method": {"name": "r²SCAN, with Bader's analysis of the density", "program": "our DFT code", "known_error": "In our tests on over 100 crystals, our DFT code's and VASP's mean charges of an element differed by 0.01 e in the median, and by about 0.3 e at most, in perchlorates, where our DFT code's match a calculation with all the electrons."}, "notes": ["A Bader charge is not an oxidation state: in a salt it's usually smaller, and in an alloy it also counts how the atoms share the space.", "Our own script averages the atoms' charges, and gives any maximum of the density on a bond between two like atoms of a non-metal or metalloid to those atoms.", "Electrons between the atoms, as in an electride, count as an atom's unless the density has a maximum there."], "caution": "The crystal's structure or ground state is in some doubt; see the notes after the results.", "values": {"mean_charges_e": {"Pd": -0.05, "Ag": 0.15}, "mean_basin_volumes_Å3": {"Pd": 15.7, "Ag": 14.9}}, "structure": {"cell": {"a": 3.937, "c": 7.985}, "sites": [["Pd", "2a", 0, 0, 0], ["Pd", "4d", 0, 0.5, 0.25], ["Ag", "2b", 0, 0, 0.5]], "relaxed_in": "r²SCAN", "starting_structure": "a calculated one from the Alexandria database"}, "ground_state": {"method": "r²SCAN", "program": "our DFT code", "energy_above_hull_meV_per_atom": 15, "magnetic_order": "ferromagnetic", "kind_of_order_is_decided_in_this_method": false}, "notes_on_the_results": {"notes": ["The remaining notes are on the crystal's structure and ground state.", "The magnetic order is undecided, since the lowest states are too close to rank with confidence. DFT often gives a metal weak moments that the real one lacks, so this one's may not be real."]}, "run_times": {"this_property": ["Our DFT code, r²SCAN single point with Bader charges (4 atoms, 3,456 k-points, spin-polarised): 88 s on 4 vCPUs (Intel Xeon)."]}}